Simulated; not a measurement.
{"formula": "LuBi2O4I", "space_group": "P4/mmm", "property": "large polarons", "method": {"name": "r²SCAN, by Fröhlich's model and Feynman's solution of it, from the band masses, the Born charges and the vibrations at Γ", "program": "dft", "known_error": "In our tests on six simple semiconductors and halides, the electrons' coupling lay within 20% of the value that follows from measurements in five (listed by Devreese, arXiv:cond-mat/0004497) and was half of it in CuCl (whose measured phonon we took from memory), and holes, edges of d or f bands and compounds of Pb, Bi or Po weren't tested."}, "notes": ["Spin–orbit coupling is left out. Where an edge is made of the levels of Bi or I, other than s levels, it can change that carrier's mass severalfold, and the other values change with the mass.", "Masses are in electron masses, at the polar phonons' energy from each band edge, and α is the Fröhlich coupling. The model leaves out short-range forces, which can trap a carrier whatever its α.", "The remaining notes are on the crystal's structure and ground state.", "The gap in r²SCAN is typically 20 to 30% too narrow, by our tests.", "With spin–orbit coupling a gap in r²SCAN is usually too narrow, so it needn't be nearer the real one than the gap without."], "values": {"electron_frohlich_coupling": 1.21, "electron_polaron_binding_meV": 50, "electron_polaron_mass_m_e": 0.29, "hole_frohlich_coupling": 2.91, "hole_polaron_binding_meV": 118, "hole_polaron_mass_m_e": 2.2, "mean_longitudinal_polar_phonon_meV": 41}, "structure": {"cell": {"a": 3.879, "c": 9.668}, "sites": [["Lu", "1a", 0, 0, 0], ["Bi", "2h", 0.5, 0.5, 0.2528], ["O", "4i", 0, 0.5, 0.1384], ["I", "1b", 0, 0, 0.5]], "relaxed_in": "r²SCAN", "starting_structure": "a measured one from the Crystallography Open Database"}, "ground_state": {"method": "r²SCAN", "program": "dft", "energy_above_hull_meV_per_atom": 0, "magnetic_order": "none"}, "notes_on_the_results": {"notes": ["ε∞ is 5.96 and ε₀ is 24.3, and 1/ε∞ − 1/ε₀, as a mean over directions, is 0.126. The longitudinal polar modes that screen most lie between 10 and 65 meV. One mean stands for them only roughly.", "Electrons, at Γ: the conductivity mass is 0.24, and α uses ⟨√m⟩² = 0.24. Summed over the polar modes, α is 1.21, and with a mean phonon of 41 meV the length √(ħ/2mω) is 19.7 Å. The polaron is bound by 50.0 meV, and its mass is 0.29.", "Holes, at X: the conductivity mass is 0.69, and α uses ⟨√m⟩² = 1.3. Summed over the polar modes, α is 2.91, and with a mean phonon of 39 meV the length √(ħ/2mω) is 8.6 Å. The polaron is bound by 118 meV, and its mass is 2.2. With the band's anisotropy, the coupling adds to the polaron's mass, to first order, as α = 5.03 would in a round band. By direction and band, the masses run from about 0.23 to 120 or more, so one mass stands for them only roughly. The band is no ellipsoid, and by a rough estimate its warping could change the polaron's mass by a tenth to a fifth.", "Each band within 0.12 eV of an edge is calculated out to 0.4 Å⁻¹ from it, and interpolated smoothly between the calculated directions. The conductivity mass is from the carriers' mean squared speed in those bands, by Boltzmann's weights. Their kT is set to two fifths of the phonons' energy, so that a parabolic band's current would be carried at that energy.", "For the coupling and the range of masses, a band is taken as a parabola in each direction, which understates α and the polaron's mass where it flattens further out. Where it doesn't reach the phonons' energy, the parabola is fitted where it comes nearest to that, and is rough. In the coupling, a split-off band counts by its Boltzmann factor at 300 K, or is left out if it's over 0.04 eV away and flat in some direction. A polaron's mass is the conductivity mass times the factor that Feynman's whole solution gives for the ellipsoid that best fits its band."]}, "run_times": {"this_property": ["r²SCAN DFPT Γ-point phonons, permittivity and Born charges with their ground state (8 atoms, 100 k-points, further k-points of its own for the field's response): 20 s on 16 vCPUs (AMD EPYC).", "r²SCAN single point with band energies, 2 runs (8 atoms, 72 k-points): 10 s (bands at 49 k-points) and 10 s (bands at 56 k-points) on 4 vCPUs (AMD EPYC).", "r²SCAN single point with band energies (8 atoms, 72 k-points, bands at 169 k-points): 23 s on 4 vCPUs (Intel Xeon).", "Together these used 8.2 vCPU-minutes."]}}